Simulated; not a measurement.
{"formula": "Ca4MgAu", "space_group": "C2/c", "property": "optical response and colour of a metal", "method": {"name": "r²SCAN", "program": "dft", "known_error": "In our tests on 21 metals, its reflectance near 633 nm missed the measured one by 4 percentage points in the median, but by 19 to 28 in copper, TiN and AuAl₂, and in an earlier test by 38 in VN."}, "notes": ["The spectrum is that of independent particles, without local fields or spin–orbit coupling. The free electrons' damping isn't calculated, but taken as 0.1 eV. The transitions between bands are smeared by 0.1 eV, and their lifetimes, which would smooth peaks and dips, are left out.", "A reflectance is a flat surface's at normal incidence, and the colour is that of its mirror reflection in daylight. They and ε are means over polarisations. The film is free-standing and has that mean ε, and the sunlight is AM1.5G. The sphere is far smaller than the wavelength, and a value for a range is a mean over photon energy.", "The lowest plasmon is taken as the first energy at which ε₁ rises through zero with an ε₂ under 2, or under 5 if that zero is sharp. The strongest peak of energy loss can lie far higher."], "values": {"unscreened_plasma_energy_of_free_electrons_eV": 3.25, "least_unscreened_plasma_energy_over_polarisations_eV": 3.02, "polarisation_of_plasmon_and_onset": "in the direction in which the crystal conducts best", "lowest_plasmon_eV": 4.39, "interband_onset_eV": null, "width_of_clear_window_above_plasmon_eV": 0.0, "reflectance_percent": {"450 nm": 66, "550 nm": 74, "633 nm": 76, "650 nm": 76}, "permittivity_at_633_nm": {"ε1": -10, "ε2": 5.7}, "interband_ε2": {"0.5 eV": 95, "0.75 eV": 50, "1 eV": 27, "1.25 eV": 14, "1.5 eV": 9.6, "2 eV": 5.3, "3 eV": 2.3, "5 eV": 3.2}, "plasmonic_quality_−ε1/ε2_at_633_nm": 1.8, "colour_CIELAB": {"L*": 89, "a*": -1, "b*": 6, "C*": 6}, "sunlight_absorbed_by_an_opaque_piece_percent": 24, "daylight_through_a_10_nm_film_percent": 56, "width_of_hyperbolic_range_eV": 0.0, "absorption_of_a_small_sphere_in_water_um2_per_um3": {"400 to 700 nm": 62, "700 to 1350 nm": 4.2}, "mean_interband_ε2_from_800_to_2500_nm": 34}, "structure": {"cell": {"a": 9.494, "b": 13.898, "c": 6.501, "beta": 110.32}, "sites": [["Ca", "8f", 0.1096, 0.1711, 0.0567], ["Ca", "8f", 0.2169, 0.4196, 0.364], ["Mg", "4e", 0, 0.6231, 0.25], ["Au", "4e", 0, 0.0009, 0.25]], "relaxed_in": "r²SCAN", "starting_structure": "a calculated one from the Alexandria database"}, "ground_state": {"method": "r²SCAN", "program": "dft", "energy_above_hull_meV_per_atom": 71, "magnetic_order": "none"}, "notes_on_the_results": {"notes": ["The free electrons' plasma energy is 3.25 eV (3.6 nearly perpendicular to the bc plane, 3.1 along b and 3.0 at 7° from c). The plasmon is given for light polarised in the direction in which the crystal conducts best. With the transitions between bands, the lowest plasmon lies at 4.39 eV, where that polarisation's ε₁ rises through zero and ε₂, with the free electrons' part, is 1.8.", "Up to 8 eV, the mean ε₂ of the transitions between bands has a local peak of 4.0 at 5.3 eV. For light polarised in the direction in which the crystal conducts best, the ε₂ of the transitions between bands is already over 1 at 0.3 eV, the lowest energy that is looked at, so no onset is given. It is over 1 at the plasmon, so no clear window, in which it would stay under 1, opens there.", "At 633 nm, depending on the polarisation, the reflectance runs from 75 to 77%, a contrast of 2 points.", "Between 0.5 and 5 eV, a small sphere of it in water absorbs with its most prominent peak at 3.07 eV, where its cross-section for each volume is 122 μm² per μm³ and ε is −3.6 + 2.2i for the polarisation that absorbs most. The sphere's plasmon needs ε₁ near −3.5 and a small ε₂.", "From 4.97 eV to 5.36 eV, ε₁ is negative for one polarisation and positive for another, and that is the widest of several such stretches. But to count as hyperbolic it has to be larger in size than ε₂ in both, and no such range is 0.05 eV wide. Within that stretch it comes nearest at 5.26 eV, where ε is −0.25 + 2.6i along c and 0.75 + 4.8i along b.", "The remaining notes are on the crystal's structure and ground state.", "The crystal lies 71 meV per atom above another structure of this formula, one from Alexandria in space group F-43m."]}, "run_times": {"this_property": ["r²SCAN single point with independent-particle optics (12 atoms, 175 k-points, 218 bands, k·p interpolation between the k-points): 68 s on 16 vCPUs (Intel Xeon)."]}}